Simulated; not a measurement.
{"formula": "Mn2VO6", "space_group": "P4_2/mnm", "property": "lattice thermal conductivity", "of": {"temperature_K": 300}, "method": {"name": "the phonons' Boltzmann equation with three-phonon, four-phonon and isotope scattering but none by spins, and wave-like tunnelling between branches, on forces from r²SCAN+U", "program": "The DFT code, phono3py 4.13 and FourPhonon 1.3, with our own scripts for the force constants", "known_error": "In our test of r²SCAN near 300 K on 44 crystals that are bonded in three dimensions, it lay typically 13% above single crystals' measured values and 50% above polycrystals', and one in ten was off by a factor of 2. None of those was a metal or a magnet, or held hydrogen."}, "notes": ["The conductivity is a mean over directions, for the perfect lattice as it is at 0 K, whether or not that survives to this temperature.", "The force constants were fitted to the forces in 66 randomly displaced supercells, without the long-range forces of Born charges, for which the crystal's gap in r²SCAN+U is too narrow.", "The forces are those of the ferromagnetic state that was calculated, at 0 K. Heat that the spins carry is left out, and so is their scattering of phonons. That scattering would lower the lattice's part, above all where the spins are disordered. In our test at 300 K, MnF₂, MnO and MnTe, and NiO and Fe₂O₃ with a U, came out at 0.7 to 1.4 times their measured conductivities, but Cr₂O₃ at 3.4 times.", "The strongest bonds set the cubic forces' share, which says little of a loosely held atom.", "The carriers' medians are weighted by the heat that each mode carries, and that of the free path needn't be the product of the other two. These medians follow whichever modes still carry the heat, so more scattering can raise them.", "Branches are counted from the lowest at each wavevector.", "The phonons' mesh has 405 wavevectors, and a listed mode's share of the heat is that of all its equivalent wavevectors together. The modes nearest Γ also stand for the longer waves that the mesh misses, so their shares, and those of the lowest frequencies, depend on the mesh.", "Tunnelling between branches is in the conductivity, and is left out of the shares of the heat and of the medians.", "The crystal is taken as perfectly ordered, and any mixing of its elements on one kind of site, as in a solid solution, would usually lower the conductivity, and greatly if their masses differ widely.", "An element's sites are numbered in the order in which the structure lists them.", "The heat capacity and the diffusivity too are the vibrations' alone.", "Wavevectors q are in the reciprocal axes of the conventional cell.", "The remaining notes are on the crystal's structure and ground state.", "In our tests on oxides, the gap in r²SCAN with a U missed measured ones by 0.5 eV on average, and was about as often too wide as too narrow.", "r²SCAN+U can choose the wrong magnetic order, or give one to a crystal that really has none."], "caution": "The crystal's structure or ground state is in some doubt; see the notes after the results.", "structure": {"cell": {"a": 4.432, "c": 8.703}, "sites": [["Mn", "4e", 0, 0, 0.3331], ["V", "2a", 0, 0, 0], ["O", "4f", 0.305, 0.305, 0], ["O", "8j", 0.3051, 0.3051, 0.3328]], "relaxed_in": "r²SCAN+U (U = 1.7 eV on Mn and 1 eV on V)", "starting_structure": "a calculated one from the Alexandria database"}, "values": {"conductivity_W_per_m_K": 28, "conductivity_by_axis_W_per_m_K": {"a": 22, "b": 22, "c": 38}, "isotopically_pure_conductivity_W_per_m_K": 28, "conductivity_in_100_nm_grains_W_per_m_K": 16, "conductivity_by_axis_within_one_100_nm_grain_W_per_m_K": {"a": 13, "b": 13, "c": 21}, "frequency_below_which_heat_is_carried_in_100_nm_grains_cm-1": {"50%": 167, "90%": 331}, "percent_of_heat_by_the_lowest_three_branches_in_100_nm_grains": 47, "lattice_thermal_diffusivity_mm2_per_s": 8.9, "isochoric_heat_capacity_MJ_per_m3_K": 3.12, "heat_carriers": {"median_free_path_nm": 69, "median_speed_km_per_s": 5.0, "median_lifetime_ps": 11, "percent_of_heat_capacity_that_carries_half_the_heat": 1.1}, "frequency_below_which_heat_is_carried_cm-1": {"50%": 117, "90%": 285}, "percent_of_heat_by_frequency_cm-1": {"0 to 50": 13, "50 to 100": 26, "100 to 150": 22, "150 to 200": 14, "200 to 250": 10, "250 to 300": 7, "300 to 350": 4, "over 350": 4}, "percent_of_heat_by_branch": {"1": 30, "2": 15, "3": 19, "4": 2, "5": 6, "6": 3, "7 to 54": 24}, "modes_that_carry_the_most_heat": [{"branch": 1, "at": "q = (1/9, 0, 0)", "equivalent_wavevectors": 4, "frequency_cm-1": 45, "speed_km_per_s": 5.3, "lifetime_ps": 120, "percent_of_heat": 5.7}, {"branch": 3, "at": "q = (0, 0, 1/5)", "equivalent_wavevectors": 2, "frequency_cm-1": 76, "speed_km_per_s": 9.8, "lifetime_ps": 69, "percent_of_heat": 5.0}, {"branch": 3, "at": "q = (1/9, 0, 1/5)", "equivalent_wavevectors": 8, "frequency_cm-1": 104, "speed_km_per_s": 9.3, "lifetime_ps": 21, "percent_of_heat": 4.9}, {"branch": 1, "at": "q = (1/9, 1/9, 1/5)", "equivalent_wavevectors": 8, "frequency_cm-1": 58, "speed_km_per_s": 4.5, "lifetime_ps": 52, "percent_of_heat": 2.7}, {"branch": 2, "at": "q = (0, 0, 1/5)", "equivalent_wavevectors": 2, "frequency_cm-1": 42, "speed_km_per_s": 5.4, "lifetime_ps": 110, "percent_of_heat": 2.4}, {"branch": 1, "at": "q = (0, 0, 1/5)", "equivalent_wavevectors": 2, "frequency_cm-1": 42, "speed_km_per_s": 5.4, "lifetime_ps": 110, "percent_of_heat": 2.4}, {"branch": 1, "at": "q = (1/9, 0, 1/5)", "equivalent_wavevectors": 8, "frequency_cm-1": 53, "speed_km_per_s": 4.6, "lifetime_ps": 38, "percent_of_heat": 2.3}, {"branch": 3, "at": "q = (1/9, 0, 0)", "equivalent_wavevectors": 4, "frequency_cm-1": 64, "speed_km_per_s": 7.5, "lifetime_ps": 23, "percent_of_heat": 2.2}], "heat_capacity_weighted_anharmonic_linewidth_percent_of_frequency": 0.95, "cubic_forces_at_classical_thermal_displacements_percent_of_harmonic": 13, "four_phonon_percent_of_heat_carrying_phonons_scattering": 4, "tunnelling_percent_of_conductivity": 2}, "ground_state": {"method": "r²SCAN+U", "program": "dft", "energy_above_hull_meV_per_atom": 16, "magnetic_order": "ferromagnetic"}, "notes_on_the_results": {"notes": ["The conductivity would be 5% higher without four-phonon scattering, and unchanged in the relaxation-time approximation.", "Our own correction for the longest sound waves, which phono3py's mesh samples poorly, gives 14% of the conductivity.", "The grains' walls are taken to scatter every phonon. The conductivity in grains includes 0.65 W/(m K) of tunnelling, which was calculated again with the walls' scattering added to the modes' widths. The values by axis within one grain include tunnelling.", "By the fitted force constants, the lowest optical mode at Γ is 144 cm⁻¹, moving the atoms mostly perpendicular to c, with 100% of its kinetic energy on O (66% on O2 and 34% on O1); and the lowest mode of the waves that double the cell, at Z, is 101 cm⁻¹, moving the atoms mostly perpendicular to c, with 44% of its kinetic energy on Mn, 29% on O (19% on O2) and 28% on V. A mode can be low because its atoms are heavy, so these shares needn't show which atom is held most loosely.", "A separate calculation of its harmonic spectrum, by frozen waves, found no imaginary mode at its own wavevectors.", "The remaining notes are on the crystal's structure and ground state.", "The gap depends on the magnetic order: on the k-points of the final runs in r²SCAN+U, an order with opposed spins at +15.6 meV per Mn or V atom has a gap about 0.4 eV wider than the given order's."]}, "run_times": {"this_property": ["Drawing of randomly displaced supercells: 3 s on 4 vCPUs (AMD EPYC).", "r²SCAN+U single point, 70 runs (spin-polarised): from 56 s (54 atoms, 36 k-points) to 6.0 min (90 atoms, 4×4×4 k-mesh) on 16 vCPUs, summing to 2.8 h.", "phono3py and FourPhonon, phonon Boltzmann transport with three-phonon scattering and randomly sampled four-phonon processes, after a fit of force constants to given forces (18 atoms, 405 three-phonon q-points): 2.2 min on 16 vCPUs (AMD EPYC).", "Together these used 45 vCPU-hours."]}}